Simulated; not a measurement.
{"formula": "Hf4BiAsP2", "space_group": "P-6m2", "property": "electron–phonon coupling and superconductivity", "method": {"name": "Harmonic phonons and their coupling to the electrons by linear response in PBEsol, with spin–orbit coupling, and then the isotropic Eliashberg equations, with an assumed μ* of 0.13, the conventional value (arXiv:cond-mat/9604124), which we take at the phonons' root mean square energy", "program": "dft", "known_error": "In our tests on 11 heavy superconductors it gave 0.4 to 3.4 times the measured transition temperatures, and typically 0.8 times."}, "notes": ["The mesh of phonons stands for a supercell 11 Å wide. The electrons' smearing of 0.4 eV, with which the phonons were calculated, can hide a weak charge-density wave. For the sums over the Fermi surface, the phonons and their coupling were interpolated onto a much denser mesh.", "A transition temperature of zero means that none was found down to 0.1 K.", "It's in PBEsol since we don't run r²SCAN's linear response with spin–orbit coupling."], "caution": "Some of these results are doubtful; see the notes after them.", "values": {"electron_phonon_coupling_lambda": 0.16, "lambda_by_the_element_that_moves": {"Hf": 0.1, "Bi": 0.02, "As": 0.01, "P": 0.02}, "three_lowest_branches_share_of_lambda_percent": 20, "most_strongly_coupled_share_of_the_zone_that_gives_half_of_lambda_percent": 28, "superconducting_temperature_K": 0.0, "superconducting_temperature_at_other_mu_star_K": {"0.10": 0, "0.16": 0}, "superconducting_temperature_anisotropic_K": 0.0, "sommerfeld_coefficient_with_phonon_enhancement_mJ_per_K2_per_mol_of_formula_units": 4.9, "states_of_both_spins_at_fermi_level_per_eV_per_atom": 0.23, "plasma_energy_eV": 2.1, "root_mean_square_fermi_speed_1e6_m_per_s": 0.38, "coupling_weighted_logarithmic_mean_phonon_energy_meV": 14, "coupling_weighted_root_mean_square_phonon_energy_meV": 21, "lambda_times_mean_square_phonon_energy_meV2": 67, "phonon_energy_below_which_half_of_lambda_lies_meV": 14, "highest_phonon_energy_meV": 50}, "structure": {"cell": {"a": 3.767, "c": 12.985}, "sites": [["Hf", "2g", 0, 0, 0.3678], ["Hf", "2h", "1/3", "2/3", 0.1584], ["Bi", "1a", 0, 0, 0], ["As", "1d", "1/3", "2/3", 0.5], ["P", "2i", "2/3", "1/3", 0.2612]], "relaxed_in": "r²SCAN", "starting_structure": "a calculated one from the Open Quantum Materials Database"}, "ground_state": {"method": "r²SCAN", "program": "dft", "energy_above_hull_meV_per_atom": 6, "magnetic_order": "none"}, "notes_on_the_results": {"notes": ["The values aren't for the structure given, but for the one to which it relaxes again in PBEsol without spin–orbit coupling, where its volume is 2.4% smaller.", "With an eighth of the points on the mesh for the Fermi surface, λ comes out within 1%. The full mesh's density of states is within 3% of the converged one. The phonons' own mesh wasn't refined. The phonons were calculated directly at none of the wavevectors that would double the primitive cell, so an instability there could be missed."]}, "run_times": {"this_property": ["PBEsol single point, 2 runs (8 atoms): 9 s (72 k-points) and 23 s (676 k-points) on 4 vCPUs (Intel Xeon).", "PBEsol relaxation (8 atoms, 300 k-points, 5 steps): 26 s on 4 vCPUs (Intel Xeon).", "PBEsol+SOC DFPT electron–phonon coupling with its ground state, Boltzmann resistivity and Eliashberg equations (8 atoms, 243 k-points, 9-point q-mesh, 4,608-point fine k- and q-mesh): 88 min on 60 vCPUs (Intel Xeon).", "Together these used 88 vCPU-hours."]}}